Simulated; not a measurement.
{"formula": "YPt2In7", "space_group": "I4/mmm", "property": "orbital make-up of the electronic states", "method": {"name": "r²SCAN, with Löwdin's projections of the states", "program": "our DFT code", "known_error": "In our tests on 61 crystals, our DFT code and VASP agreed within 0.05 eV on a centre and 1 point on a share nine times in ten, but another choice of orbitals often changes a share by 10 to 60% of itself, and typically moves a centre by 0.1 eV, or by 0.3 for an early metal's d and 0.7 for a metal's p."}, "notes": ["Our DFT code projects the states on free atoms' orbitals, made orthogonal by Löwdin's method, and our own script averages over energy, so counts and shares are approximate.", "A shell's centre is the mean energy of the middle 80% of its filled states, over all its element's atoms, and its marks are the means around their 10% and 90% points. Its count includes its share of the bonds, so a formally empty shell has one too.", "Energies are from the Fermi level, and states are counted down to −12 eV, or −17 for Y 4d, In 5s and In 5p. A shell may have gaps between its marks, so its centre is a mean and needn't be a level. Weight in a distant band can pull a mark far out, and the centre too.", "Densities of states are of both spins, and are converged to about 5%, except beside narrow peaks and in dips. Those at the Fermi level are averaged over about 0.1 eV, so beside a steep edge they take in its tail.", "The rest of the states lies in shells that aren't named, such as most elements' outer s, or in no orbital, as between the atoms. Most metals' empty p shells aren't projected on, so their neighbours' counts and shares take in part of that weight.", "The d shell of Y is wide enough to take in part of the neighbours' states, so its weight in the filled states and at the Fermi level can be too high.", "These states are calculated without spin–orbit coupling, which would split In 5p and Pt 5d."], "values": {"filled_shells": {"Y 4d": {"electrons_per_atom": 2.3, "centre_eV": -1.89, "lower_mark_eV": -5.7, "upper_mark_eV": -0.3}, "Pt 5d": {"electrons_per_atom": 9.1, "centre_eV": -3.43, "lower_mark_eV": -5.0, "upper_mark_eV": -2.1}, "In 5s": {"electrons_per_atom": 1.1, "centre_eV": -5.54, "lower_mark_eV": -8.5, "upper_mark_eV": -1.6}, "In 5p": {"electrons_per_atom": 1.9, "centre_eV": -3.25, "lower_mark_eV": -7.4, "upper_mark_eV": -0.5}}, "states_at_the_fermi_level_per_eV_per_atom": 0.37, "mean_states_per_eV_per_atom_in_ranges_from_the_fermi_level": {"−1.5 to 0 eV": 0.5, "−0.3 to 0 eV": 0.43, "0 to 0.3 eV": 0.36, "0 to 1.5 eV": 0.34}, "shares_at_the_fermi_level_percent": {"In 5p": 56, "Y 4d": 20, "In 5s": 10, "Pt 5d": 10, "the rest": 5}, "states_at_the_fermi_level_per_eV_per_atom_of_its_element": {"Y 4d": 0.73, "Pt 5d": 0.18, "In 5s": 0.053, "In 5p": 0.3}}, "structure": {"cell": {"a": 4.492, "c": 23.023}, "sites": [["Y", "2a", 0, 0, 0], ["Pt", "4e", 0, 0, 0.3189], ["In", "2b", 0, 0, 0.5], ["In", "4d", 0, 0.5, 0.25], ["In", "8g", 0, 0.5, 0.1082]], "relaxed_in": "r²SCAN", "starting_structure": "a calculated one from the Alexandria database"}, "ground_state": {"method": "r²SCAN", "program": "our DFT code", "energy_above_hull_meV_per_atom": 59, "magnetic_order": "none"}, "notes_on_the_results": {"notes": ["Within 1.5 eV of the Fermi level the density of states, per eV and atom and averaged over about 0.1 eV, is highest (0.56) at −0.85 eV. Within 1.5 eV of the Fermi level it is lowest (0.26) at +1.15 eV.", "The remaining notes are on the crystal's structure and ground state.", "The crystal lies 59 meV per atom above another structure of this formula, one built by analogy with a form of CePt₂In₇, in space group I4/mmm too but with its atoms arranged differently."]}, "run_times": {"this_property": ["Our DFT code, r²SCAN single point with density of states (10 atoms, 8×8×8 k-mesh, 15×15×15 k-mesh for the density of states): 43 s on 16 vCPUs (AMD EPYC)."]}}